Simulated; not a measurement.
{"material": "amorphous SiO₂/largely crystalline HfO₂ with an oxide layer of 50% Po and 50% Zr", "family": "dipole layers between amorphous silica and largely crystalline hafnia", "design": {"dopant": "Zr", "codopant": "Po", "share": 50}, "added_cations_1e14_per_cm2": {"Po": 3.63, "Zr": 3.63}, "method": "Learned potentials made this structure. NEP89 quenched the two films, and PET-MAD relaxed them, and then, with every mass set to 25 u, melted the middle of the stack at 5000 K, held it at 3200 K for 4.5 ps, cooled it to 1400 K in 9 ps and then to 100 K, and relaxed it. r²SCAN at 500 eV (PAW, Γ point, dipole correction) then relaxed it for up to 12 steps, towards 0.12 eV/Å. Atoms tagged 0 stayed where the potentials put them, and those tagged 2 moved as one body. The undoped stacks' and crystalline oxides' values were calculated beforehand in the DFT code, with the same PAW files. A threshold shift is the vacuum step of a blank, which is the same stack with a layer of HfO₂, less this stack's.", "check_against_measurements": "This method missed its check: for six elements, differences between mean shifts were 0.32 V off, where 0.25 was allowed and predicting no change gives 0.44. That supports a large change's direction, and not its size. The other quantities are unchecked. No measured shift was compared for Po. No measured shift was compared for Zr.", "limits": "There is no silicon channel, gate metal or fixed charge, and the layer was put at the interface by hand. The potentials have no explicit long-range electrostatics. PET-MAD's energies favour large dipoles more than r²SCAN's do, so it probably exaggerates differences between layers. The slab's free faces can set its gap. The melt's height is fixed by an assumed volume for each oxide, which the added thickness mostly repeats.", "note": "This is one small glass. Its step scatters from glass to glass by 0.6 to 1.2 V, depending on the layer, so only the mean of many is a prediction. A state's shares are as the DFT code divides it among the atoms, and another division would give other shares.", "zero_of_the_shifts": "The blank only adds HfO₂ to HfO₂, which should shift nothing, yet its vacuum step lies 0.26 ± 0.05 V from that of the stack with no layer, for an unknown cause. So the zero of these shifts is unsure by about that much, and those from the blank were mostly more negative than the measured ones.", "threshold_shift_of_all_cells_V": {"mean": -0.656, "standard_error": 0.065, "cells": 125, "mean_from_the_stack_with_no_layer": -0.385}, "r2SCAN": {"vacuum_step_hafnia_less_silica_eV": -1.156, "slab_gap_eV": 3.158, "highest_filled_state_shares": {"Si": 0.0, "O": 0.93, "Hf": 0.04, "Zr": 0.01, "Po": 0.01}, "lowest_empty_state_shares": {"Si": 0.02, "O": 0.48, "Hf": 0.01, "Zr": 0.03, "Po": 0.46}, "threshold_shift_V": -0.627, "largest_force_left_eV_per_angstrom": 0.112, "dopants": {"Po": {"effective_coordination_number": 3.37, "oxygen_bond_angstrom": 2.063, "share_of_its_oxygens_on_Si": 0.43, "share_of_its_oxygens_on_Hf": 0.43}, "Zr": {"effective_coordination_number": 5.41, "oxygen_bond_angstrom": 2.098, "share_of_its_oxygens_on_Si": 0.5, "share_of_its_oxygens_on_Hf": 0.5}}, "Si_O_Si_bridges": 41, "oxygens_on_one_Si": 14, "O_O_bonds": 0}, "structure_from_the_learned_potentials": {"cell_angstrom": [10.5, 10.5, 29.0], "elements": "Si Si Si O O Si O Si O O O O O Si O Si O Si O O O Si O O Si O O O O O Si Si Si O Si Si O Si O O O O Si O Si O O O O O Si Si O O O Si Si O O O Si O O Si O O O O O O O O O O Hf O Hf Hf Hf O O Hf O O O O O O Hf Hf O Hf Hf O O Hf Hf O O Hf Hf Hf O O O Hf O Hf O Hf Hf O O O O O Hf O O Hf O O O O O O O O O O Hf O O O O O Hf O O Hf O O O Hf O Zr O Zr Po Po Po O O O O O O O O O O Zr O O Po Zr O O", "tags": "011111111000010101011101111100100011001111100111110000000001000010010111211122221121122112212122121221212111221211121122111121211211222121222221111111111111111111111111", "positions_angstrom": [[6.223, 4.49, 6.487], [6.151, 4.286, 9.662], [8.523, 2.495, 10.447], [5.813, 3.834, 13.09], [10.057, 9.309, 11.024], [1.385, 5.698, 10.522], [1.148, 4.844, 9.185], [2.436, 10.032, 14.09], [9.926, 10.431, 17.015], [4.187, 0.811, 5.836], [7.568, 8.087, 5.938], [6.368, 3.982, 8.015], [7.666, 4.291, 5.739], [6.458, 8.748, 15.804], [9.73, 7.758, 7.419], [3.241, 1.066, 11.661], [4.166, 2.169, 8.03], [5.487, 7.206, 13.799], [9.373, 4.705, 7.673], [4.08, 2.292, 12.314], [3.393, 10.443, 12.832], [3.645, 7.558, 11.2], [4.89, 8.663, 6.291], [3.295, 4.715, 12.964], [8.447, 9.241, 11.541], [6.628, 5.806, 9.926], [7.638, 7.895, 10.946], [7.42, 10.376, 10.838], [3.679, 10.112, 8.13], [10.27, 10.38, 7.147], [7.531, 0.182, 9.217], [9.988, 9.17, 8.161], [6.169, 7.696, 6.747], [6.127, 0.39, 8.312], [6.43, 7.407, 9.917], [4.42, 3.875, 12.179], [9.416, 6.224, 5.39], [9.2, 7.764, 5.884], [9.636, 3.595, 10.045], [0.817, 4.911, 11.849], [2.914, 6.204, 10.644], [0.856, 10.315, 13.656], [0.889, 8.588, 10.379], [8.571, 9.499, 8.838], [10.389, 3.931, 8.686], [4.934, 7.934, 10.3], [8.396, 1.545, 9.139], [7.103, 3.27, 10.511], [0.429, 7.02, 10.448], [8.607, 9.372, 13.136], [9.216, 4.729, 6.043], [3.746, 9.859, 6.51], [6.428, 7.874, 8.37], [5.076, 3.48, 5.881], [2.205, 9.547, 5.969], [0.645, 10.102, 5.813], [0.906, 2.618, 6.144], [0.977, 9.071, 8.781], [0.717, 1.18, 5.342], [4.771, 4.155, 10.573], [3.995, 2.358, 6.41], [5.842, 6.102, 6.449], [2.51, 2.918, 6.018], [4.596, 0.791, 8.793], [4.193, 0.761, 10.349], [0.59, 2.769, 7.764], [10.373, 3.712, 5.467], [2.389, 8.652, 11.057], [10.183, 8.895, 5.118], [4.382, 7.298, 12.614], [1.685, 1.404, 11.445], [4.708, 6.649, 15.151], [9.797, 4.742, 22.06], [5.051, 1.46, 15.107], [9.274, 2.939, 16.078], [7.6, 9.897, 16.062], [1.048, 0.607, 22.353], [6.297, 8.516, 23.45], [2.793, 3.269, 23.452], [6.297, 9.989, 22.06], [8.61, 4.838, 16.471], [9.576, 2.553, 19.704], [6.297, 2.017, 21.867], [0.998, 1.433, 20.015], [1.043, 8.586, 19.807], [4.545, 1.972, 23.825], [1.047, 1.977, 23.825], [4.49, 0.718, 20.214], [6.371, 2.129, 19.805], [9.797, 3.271, 23.452], [2.798, 9.992, 22.066], [9.923, 7.116, 19.762], [6.294, 3.268, 23.451], [2.656, 8.761, 17.78], [1.047, 7.225, 23.825], [9.8, 8.52, 23.454], [4.77, 9.958, 18.414], [2.797, 2.019, 21.866], [2.949, 6.2, 18.084], [4.547, 0.605, 22.351], [4.545, 5.854, 22.345], [8.139, 10.394, 18.155], [6.3, 7.266, 21.863], [5.987, 5.94, 18.094], [8.043, 1.973, 23.823], [0.557, 8.945, 17.714], [3.457, 1.122, 17.897], [2.882, 2.04, 19.691], [8.048, 7.222, 23.818], [1.046, 5.859, 22.349], [6.227, 7.237, 19.677], [1.043, 4.419, 23.878], [7.8, 3.424, 19.993], [10.324, 4.144, 18.885], [4.678, 3.264, 19.857], [4.546, 4.414, 23.873], [1.123, 5.011, 17.666], [0.621, 3.771, 16.146], [9.803, 2.022, 21.868], [2.798, 8.518, 23.452], [8.873, 1.999, 17.832], [2.106, 5.79, 15.725], [9.619, 1.36, 14.729], [8.115, 0.788, 20.125], [8.045, 4.415, 23.874], [0.234, 6.848, 17.885], [9.799, 9.992, 22.065], [4.538, 6.032, 20.244], [9.248, 8.801, 18.835], [6.296, 4.739, 22.06], [2.686, 7.468, 19.72], [7.438, 3.004, 15.109], [4.548, 7.22, 23.818], [2.796, 7.269, 21.865], [9.808, 7.271, 21.866], [7.296, 7.403, 16.225], [8.046, 5.854, 22.347], [8.045, 6.425, 20.181], [2.794, 4.742, 22.063], [8.047, 0.604, 22.352], [4.549, 9.662, 23.877], [8.046, 9.664, 23.877], [1.049, 9.668, 23.882], [4.352, 4.739, 18.543], [4.851, 3.703, 16.914], [3.117, 7.533, 16.081], [0.012, 6.361, 13.889], [1.52, 4.713, 14.111], [6.435, 1.995, 13.74], [6.734, 5.427, 15.997], [3.413, 2.213, 16.087], [2.505, 3.657, 18.489], [1.15, 6.044, 20.272], [4.438, 8.505, 19.774], [0.431, 8.505, 15.765], [5.994, 8.706, 14.232], [2.667, 0.344, 15.471], [9.009, 1.915, 11.854], [2.742, 8.494, 14.432], [6.797, 6.234, 13.7], [5.043, 8.942, 16.632], [0.294, 1.769, 12.978], [1.727, 2.714, 13.962], [6.654, 8.992, 18.778], [9.318, 5.449, 12.65], [9.656, 9.794, 14.963], [6.259, 0.917, 18.175], [9.904, 3.805, 13.709]]}, "structure_after_r2SCAN": {"cell_angstrom": [10.5, 10.5, 29.0], "elements": "Si Si Si O O Si O Si O O O O O Si O Si O Si O O O Si O O Si O O O O O Si Si Si O Si Si O Si O O O O Si O Si O O O O O Si Si O O O Si Si O O O Si O O Si O O O O O O O O O O Hf O Hf Hf Hf O O Hf O O O O O O Hf Hf O Hf Hf O O Hf Hf O O Hf Hf Hf O O O Hf O Hf O Hf Hf O O O O O Hf O O Hf O O O O O O O O O O Hf O O O O O Hf O O Hf O O O Hf O Zr O Zr Po Po Po O O O O O O O O O O Zr O O Po Zr O O", "tags": "011111111000010101011101111100100011001111100111110000000001000010010111211122221121122112212122121221212111221211121122111121211211222121222221111111111111111111111111", "positions_angstrom": [[6.223, 4.49, 6.487], [6.11, 4.299, 9.642], [8.477, 2.507, 10.375], [5.742, 3.839, 13.039], [10.029, 9.34, 10.975], [1.335, 5.731, 10.497], [1.129, 4.856, 9.167], [2.395, 10.042, 13.922], [9.982, 10.462, 16.786], [4.187, 0.811, 5.836], [7.568, 8.087, 5.938], [6.368, 3.982, 8.015], [7.666, 4.291, 5.739], [6.528, 8.737, 15.552], [9.73, 7.758, 7.419], [3.205, 1.101, 11.565], [4.166, 2.169, 8.03], [5.591, 7.15, 13.586], [9.373, 4.705, 7.673], [3.967, 2.351, 12.249], [3.391, 10.484, 12.719], [3.62, 7.561, 11.116], [4.89, 8.663, 6.291], [3.235, 4.772, 12.888], [8.419, 9.254, 11.466], [6.582, 5.814, 9.939], [7.609, 7.9, 10.911], [7.378, 10.384, 10.79], [3.679, 10.112, 8.13], [10.27, 10.38, 7.147], [7.524, 0.186, 9.179], [9.988, 9.17, 8.161], [6.169, 7.696, 6.747], [6.127, 0.39, 8.312], [6.39, 7.415, 9.902], [4.346, 3.913, 12.122], [9.416, 6.224, 5.39], [9.2, 7.764, 5.884], [9.612, 3.597, 10.033], [0.75, 4.975, 11.809], [2.871, 6.23, 10.557], [0.836, 10.296, 13.426], [0.869, 8.601, 10.37], [8.571, 9.499, 8.838], [10.389, 3.931, 8.686], [4.89, 7.982, 10.211], [8.369, 1.559, 9.071], [7.061, 3.279, 10.487], [0.379, 7.048, 10.404], [8.567, 9.378, 13.05], [9.216, 4.729, 6.043], [3.746, 9.859, 6.51], [6.428, 7.874, 8.37], [5.076, 3.48, 5.881], [2.205, 9.547, 5.969], [0.645, 10.102, 5.813], [0.906, 2.618, 6.144], [0.977, 9.071, 8.781], [0.717, 1.18, 5.342], [4.717, 4.17, 10.516], [3.995, 2.358, 6.41], [5.842, 6.102, 6.449], [2.51, 2.918, 6.018], [4.596, 0.791, 8.793], [4.249, 0.782, 10.343], [0.59, 2.769, 7.764], [10.373, 3.712, 5.467], [2.362, 8.65, 11.058], [10.183, 8.895, 5.118], [4.437, 7.203, 12.463], [1.653, 1.378, 11.265], [4.824, 6.6, 14.943], [9.844, 4.765, 21.75], [5.03, 1.396, 14.893], [9.295, 2.992, 15.832], [7.636, 9.91, 15.815], [1.096, 0.63, 22.043], [6.344, 8.539, 23.14], [2.84, 3.292, 23.143], [6.344, 10.012, 21.751], [8.607, 4.817, 16.373], [9.624, 2.591, 19.414], [6.344, 2.04, 21.558], [1.048, 1.459, 19.696], [1.097, 8.614, 19.542], [4.592, 1.996, 23.516], [1.094, 2.001, 23.516], [4.52, 0.731, 19.903], [6.427, 2.154, 19.509], [9.844, 3.294, 23.143], [2.846, 10.015, 21.757], [9.96, 7.142, 19.469], [6.341, 3.291, 23.142], [2.744, 8.805, 17.519], [1.094, 7.248, 23.516], [9.847, 8.543, 23.144], [4.823, 9.974, 18.138], [2.844, 2.043, 21.557], [3.014, 6.24, 17.79], [4.594, 0.629, 22.042], [4.592, 5.877, 22.036], [8.19, 10.415, 17.893], [6.347, 7.289, 21.554], [6.042, 5.936, 17.818], [8.09, 1.996, 23.514], [0.629, 8.994, 17.462], [3.523, 1.168, 17.597], [2.928, 2.063, 19.397], [8.095, 7.246, 23.509], [1.093, 5.882, 22.04], [6.275, 7.265, 19.403], [1.09, 4.443, 23.569], [7.843, 3.451, 19.679], [10.376, 4.177, 18.606], [4.725, 3.277, 19.551], [4.593, 4.437, 23.564], [1.165, 5.08, 17.41], [0.649, 3.84, 15.882], [9.85, 2.045, 21.559], [2.845, 8.541, 23.142], [8.933, 2.007, 17.568], [2.102, 5.869, 15.463], [9.63, 1.368, 14.527], [8.151, 0.81, 19.835], [8.092, 4.438, 23.565], [0.289, 6.898, 17.602], [9.846, 10.015, 21.756], [4.583, 6.054, 19.933], [9.299, 8.823, 18.568], [6.343, 4.762, 21.75], [2.742, 7.509, 19.442], [7.386, 2.949, 15.002], [4.596, 7.244, 23.509], [2.843, 7.292, 21.556], [9.855, 7.294, 21.557], [7.358, 7.395, 15.967], [8.093, 5.877, 22.038], [8.087, 6.45, 19.877], [2.841, 4.765, 21.754], [8.094, 0.627, 22.043], [4.596, 9.686, 23.567], [8.093, 9.687, 23.568], [1.096, 9.691, 23.573], [4.371, 4.751, 18.266], [4.863, 3.789, 16.589], [3.215, 7.529, 15.85], [-0.237, 6.43, 13.806], [1.384, 4.773, 13.91], [6.425, 2.007, 13.589], [6.763, 5.411, 15.866], [3.419, 2.224, 15.816], [2.549, 3.678, 18.184], [1.216, 6.065, 19.944], [4.506, 8.527, 19.504], [0.502, 8.544, 15.532], [6.07, 8.661, 13.978], [2.533, 0.412, 15.281], [8.922, 1.873, 11.765], [2.794, 8.518, 14.235], [6.93, 6.208, 13.414], [5.1, 8.937, 16.354], [0.25, 1.761, 12.783], [1.616, 2.78, 13.728], [6.703, 9.001, 18.484], [9.088, 5.52, 12.574], [9.685, 9.807, 14.774], [6.306, 0.935, 17.885], [9.698, 3.854, 13.582]]}, "run_times": ["melt and quench of 2 cells with the learned potential PET-MAD, 64 runs (168 atoms): 2,238 to 5,325 s each on 4 vCPUs (AMD EPYC, Intel Xeon).", "r²SCAN relaxation, 127 runs (168 atoms): 553 to 5,381 s each on 16 vCPUs (AMD EPYC, Intel Xeon).", "HSE06 single point, 4 runs (168 atoms): 785 to 1,457 s each on 16 vCPUs (AMD EPYC, Intel Xeon)."]}